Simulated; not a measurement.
{"formula": "Y2Mg3In4", "space_group": "Cmce", "property": "orbital make-up of the electronic states", "method": {"name": "r²SCAN, with Löwdin's projections of the states", "program": "our DFT code", "known_error": "In our tests on 61 crystals, our DFT code and VASP agreed within 0.05 eV on a centre and 1 point on a share nine times in ten, but another choice of orbitals often changes a share by 10 to 60% of itself, and typically moves a centre by 0.1 eV, or by 0.3 for an early metal's d and 0.7 for a metal's p."}, "notes": ["Our DFT code projects the states on free atoms' orbitals, made orthogonal by Löwdin's method, and our own script averages over energy, so counts and shares are approximate.", "A shell's centre is the mean energy of the middle 80% of its filled states, over all its element's atoms, and its marks are the means around their 10% and 90% points. Its count includes its share of the bonds, so a formally empty shell has one too.", "Energies are from the Fermi level, and states are counted down to −17 eV. A shell may have gaps between its marks, so its centre is a mean and needn't be a level. Weight in a distant band can pull a mark far out, and the centre too.", "Densities of states are of both spins, and are converged to about 5%, except beside narrow peaks and in dips. Those at the Fermi level are averaged over about 0.1 eV, so beside a steep edge they take in its tail.", "The rest of the states lies in shells that aren't named, such as most elements' outer s, or in no orbital, as between the atoms. Most metals' empty p shells aren't projected on, so their neighbours' counts and shares take in part of that weight.", "The d shell of Y is wide enough to take in part of the neighbours' states, so its weight in the filled states and at the Fermi level can be too high.", "These states are calculated without spin–orbit coupling, which would split In 5p."], "values": {"filled_shells": {"Y 4d": {"electrons_per_atom": 2.2, "centre_eV": -1.54, "lower_mark_eV": -5.1, "upper_mark_eV": -0.2}, "In 5s": {"electrons_per_atom": 1.3, "centre_eV": -5.68, "lower_mark_eV": -8.1, "upper_mark_eV": -2.1}, "In 5p": {"electrons_per_atom": 2.8, "centre_eV": -2.39, "lower_mark_eV": -5.9, "upper_mark_eV": -0.5}}, "states_at_the_fermi_level_per_eV_per_atom": 0.46, "mean_states_per_eV_per_atom_in_ranges_from_the_fermi_level": {"−1.5 to 0 eV": 0.53, "−0.3 to 0 eV": 0.58, "0 to 0.3 eV": 0.48, "0 to 1.5 eV": 0.43}, "shares_at_the_fermi_level_percent": {"Y 4d": 50, "In 5p": 35, "In 5s": 4, "the rest": 11}, "states_at_the_fermi_level_per_eV_per_atom_of_its_element": {"Y 4d": 1.03, "In 5s": 0.046, "In 5p": 0.36}}, "structure": {"cell": {"a": 6.333, "b": 16.954, "c": 8.226}, "sites": [["Y", "8f", 0, 0.0997, 0.3976], ["Mg", "4a", 0, 0, 0], ["Mg", "8e", 0.25, 0.2641, 0.25], ["In", "8e", 0.25, 0.4371, 0.25], ["In", "8f", 0, 0.1697, 0.0222]], "relaxed_in": "r²SCAN", "starting_structure": "a calculated one from the Alexandria database"}, "ground_state": {"method": "r²SCAN", "program": "our DFT code", "energy_above_hull_meV_per_atom": 95, "magnetic_order": "none"}, "notes_on_the_results": {"notes": ["Within 1.5 eV of the Fermi level the density of states, per eV and atom and averaged over about 0.1 eV, is highest (0.65) at −0.35 eV. Within 1.5 eV of the Fermi level it is lowest (0.24) at +0.55 eV."]}, "run_times": {"this_property": ["Our DFT code, r²SCAN single point with density of states (18 atoms, 180 k-points, 968-point k-mesh for the density of states): 80 s on 16 vCPUs (Intel Xeon)."]}}